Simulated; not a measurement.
{"formula": "Ba2ZrGeO6", "space_group": "Fm-3m", "property": "Seebeck coefficient against doping and temperature", "of": {"carriers": "holes"}, "method": {"name": "Boltzmann equation at a constant relaxation time, on r²SCAN's bands with spin–orbit coupling", "program": "The DFT code and BoltzTraP2 26.3.1", "known_error": "In our only tests with gaps over 1 eV in r²SCAN, on three oxides and TiCoSb, whose gaps reach 2.2 eV, it fell short of all 14 measured coefficients, typically by a third."}, "notes": ["BoltzTraP2 interpolated the bands from 78 k-points that symmetry leaves distinct, and misses further points near the edges by about 1 meV.", "Each mass is that of one parabolic band with as many holes and the same conductivity or Seebeck coefficient.", "While one sign of carrier conducts, the coefficient depends on how the relaxation time changes with energy, and not on its length. The second set of values has scattering in proportion to the density of states, which in doped crystals missed measurements by more, nearly always falling short, and sometimes had the wrong sign.", "Doping only moves the Fermi level in the static crystal's bands, which is crude at 10²¹ per cm³. Phonon drag and polarons are left out, and whether the crystal can be so doped or so heated isn't calculated.", "The remaining notes are on the crystal's structure and ground state.", "The gap in r²SCAN is typically 20 to 30% too narrow, by our tests."], "caution": "Some of these results are doubtful; see the notes after them.", "structure": {"cell": {"a": 8.088}, "sites": [["Ba", "8c", 0.25, 0.25, 0.25], ["Zr", "4a", 0, 0, 0], ["Ge", "4b", 0.5, 0.5, 0.5], ["O", "24e", 0.2607, 0, 0]], "relaxed_in": "r²SCAN", "starting_structure": "a calculated one from the Alexandria database"}, "values": {"net_doping_per_cm3": [1e+18, 1e+19, 1e+20, 1e+21], "seebeck_coefficient_microvolt_per_K": {"300 K": [743, 545, 349, 164], "600 K": [816, 618, 420, 224], "900 K": [850, 652, 454, 256]}, "seebeck_coefficient_with_scattering_by_density_of_states_microvolt_per_K": {"300 K": [678, 480, 289, 137], "600 K": [788, 590, 393, 204], "900 K": [827, 629, 431, 234]}, "conductivity_over_relaxation_time_1e18_per_ohm_m_s": {"300 K": [0.014, 0.14, 1.4, 13], "600 K": [0.013, 0.13, 1.3, 13], "900 K": [0.012, 0.12, 1.2, 12]}, "fermi_level_below_the_valence_band_top_eV": {"300 K": [-0.15, -0.09, -0.03, 0.04], "600 K": [-0.36, -0.25, -0.13, 0.01], "900 K": [-0.59, -0.42, -0.24, -0.05]}, "conductivity_mass_in_electron_masses": {"300 K": [2.0, 2.0, 2.0, 2.1], "600 K": [2.2, 2.2, 2.2, 2.2], "900 K": [2.3, 2.3, 2.3, 2.4]}, "seebeck_mass_in_electron_masses": {"300 K": [6.9, 6.9, 7.0, 7.0], "600 K": [6.1, 6.1, 6.1, 5.9], "900 K": [5.3, 5.3, 5.3, 5.1]}, "highest_power_factor_over_relaxation_time_1e10_W_per_m_K2_s": {"300 K": 36, "600 K": 64, "900 K": 77}, "doping_at_that_power_factor_per_cm3": {"300 K": 1e+21, "600 K": 1e+21, "900 K": 1e+21}, "seebeck_coefficient_at_that_power_factor_microvolt_per_K": {"300 K": 164, "600 K": 224, "900 K": 256}, "gap_of_these_bands_eV": 4.48}, "ground_state": {"method": "r²SCAN", "program": "dft", "energy_above_hull_meV_per_atom": 32, "magnetic_order": "none"}, "notes_on_the_results": {"notes": ["The bands have a gap of 4.48 eV, against a gap of 4.49 eV without spin–orbit coupling.", "Within 0.3 eV of their top, the valence bands have maxima at Γ (one valley, shared by 2 bands) and at Γ (one valley, 0.02 eV lower).", "The highest power factor is sought among the dopings of 10¹⁷ to 10²¹ per cm³ that give the coefficient the carriers' own sign, and leave the Fermi level within 0.5 eV of the gap. At 300, 600 and 900 K it is still rising at one of those limits."]}, "run_times": {"this_property": ["r²SCAN+SOC single point with band energies, 2 runs (10 atoms, 4×4×4 k-mesh): 19 s (bands at 20 k-points) and 20 s (bands at 19 k-points) on 4 vCPUs (Intel Xeon).", "r²SCAN+SOC single point with band energies (10 atoms, 4×4×4 k-mesh, bands at 63 k-points): 15 s on 16 vCPUs (Intel Xeon).", "BoltzTraP2, band interpolation and Boltzmann transport (10 atoms, 15 bands, 78 irreducible k-points): 6 s on 4 vCPUs (AMD EPYC).", "BoltzTraP2, band interpolation and search for valleys (10 atoms, 15 bands, 78 irreducible k-points): 2 s on 4 vCPUs (AMD EPYC).", "Together these used 7.1 vCPU-minutes."]}}